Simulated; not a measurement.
{"formula": "BeGeAsP", "space_group": "Cc", "property": "phonon spectrum", "method": {"name": "harmonic phonons by finite displacements in r²SCAN", "program": "The DFT code for the forces and phonopy 4.13 for the dynamical matrices, with our own scripts for the force constants, their interpolation and the sums", "known_error": "In our tests of r²SCAN on insulators without moments, the highest optical frequency at Γ, without any longitudinal shift, was typically 1.3% from the measured one (91 crystals) and the entropy at 298 K 1.2% (62), with nine in ten within about 6 and 4%, but one soft polar mode was 30% too low. Those tests had phonopy's usual interpolation, and not this one, which hasn't been tested against measurement. It's least sure for the softest sound waves, which it can make too stiff or too soft, and so for the displacements, above all in layers, chains or molecules."}, "notes": ["The force constants are from frozen waves at 6 distinct wavevectors, on a superlattice that is at least 10 Å across.", "The LO–TO splitting is from Born charges and ε∞ found by perturbation theory with r²SCAN.", "The optical frequencies at Γ are without the shift of the longitudinal modes.", "The sums over the modes are given whether or not the crystal survives to each temperature, and leave out anharmonicity and thermal expansion.", "An instability between the calculated wavevectors could be missed, as could a weak one to a uniform strain.", "The Debye temperature is that of a Debye spectrum with the same mean frequency, and can lie far from the usual one, which rests on the sound waves.", "Wavevectors q are in the reciprocal axes of the conventional cell. After ≡ comes the shortest equivalent one."], "structure": {"cell": {"a": 7.485, "b": 7.485, "c": 6.491, "beta": 125.17}, "sites": [["Be", "4a", 0, 0.1336, 0], ["Ge", "4a", 0.0134, 0.3802, 0.5], ["As", "4a", 0.1179, 0.1106, 0.7502], ["P", "4a", 0.1448, 0.3625, 0.2499]], "relaxed_in": "r²SCAN", "starting_structure": "a calculated one from the Open Quantum Materials Database"}, "values": {"has_imaginary_modes": false, "highest_frequency_cm-1": 600, "optical_frequencies_at_gamma_cm-1": [120, 121, 164, 167, 173, 208, 241, 247, 274, 280, 297, 333, 351, 369, 380, 500, 501, 535, 543, 578, 589], "highest_longitudinal_frequency_at_gamma_cm-1": 600, "frequencies_at_zone_boundary_cm-1": {"q = (1, 0, 0) ≡ (0, 1, 0)": [85, 91, 93, 94, 113, 125, 154, 194, 203, 242, 261, 277, 282, 284, 353, 358, 368, 386, 513, 519, 534, 535, 576, 591], "q = (1, 0, 1/2)": [88, 88, 92, 92, 121, 121, 165, 165, 228, 228, 271, 271, 288, 288, 350, 350, 376, 376, 518, 518, 533, 533, 584, 584], "q = (1/2, 1/2, 1/2)": [91, 108, 123, 130, 137, 143, 159, 168, 210, 223, 242, 267, 278, 284, 347, 357, 373, 378, 503, 510, 531, 532, 559, 578], "q = (0, 0, 1/2)": [94, 94, 101, 101, 133, 133, 141, 141, 211, 211, 271, 271, 283, 283, 359, 359, 376, 376, 512, 512, 541, 541, 587, 587], "q = (1/2, 1/2, 0)": [96, 109, 118, 122, 130, 142, 172, 179, 219, 229, 240, 249, 274, 284, 344, 356, 371, 380, 504, 513, 531, 539, 565, 567]}, "dispersion_cm-1": {"(ζ, 0, 0)": {"ζ = 0": [0, 0, 0, 120, 121, 164, 167, 173, 212, 242, 247, 274, 282, 297, 334, 351, 369, 380, 501, 501, 537, 543, 578, 598], "ζ = 1/4*": [47, 49, 81, 120, 126, 156, 158, 176, 198, 249, 256, 272, 281, 284, 338, 355, 369, 381, 504, 506, 536, 540, 574, 590], "ζ = 1/2*": [77, 82, 106, 116, 126, 152, 154, 181, 208, 239, 257, 263, 277, 281, 344, 359, 368, 382, 509, 513, 535, 535, 574, 577], "ζ = 3/4*": [89, 92, 100, 102, 121, 138, 148, 175, 225, 245, 256, 263, 280, 282, 350, 359, 368, 384, 513, 518, 532, 534, 573, 584], "ζ = 1": [85, 91, 93, 94, 113, 125, 154, 194, 203, 242, 261, 277, 282, 284, 353, 358, 368, 386, 513, 519, 534, 535, 576, 591]}, "(0, ζ, 0)": {"ζ = 0": [0, 0, 0, 120, 121, 164, 168, 174, 208, 241, 247, 275, 280, 299, 333, 352, 371, 380, 500, 503, 535, 548, 581, 589], "ζ = 1/4*": [37, 45, 67, 120, 133, 147, 164, 177, 211, 240, 249, 273, 279, 293, 337, 351, 372, 381, 501, 505, 534, 545, 575, 586], "ζ = 1/2*": [68, 84, 110, 117, 128, 140, 149, 174, 211, 243, 251, 272, 279, 285, 344, 352, 372, 382, 504, 510, 532, 539, 568, 583], "ζ = 3/4*": [85, 97, 106, 110, 114, 125, 146, 187, 207, 244, 256, 274, 281, 284, 350, 356, 370, 384, 509, 516, 534, 536, 571, 587], "ζ = 1": [85, 91, 93, 94, 113, 125, 154, 194, 203, 242, 261, 277, 282, 284, 353, 358, 368, 386, 513, 519, 534, 535, 576, 591]}, "(0, 0, ζ)": {"ζ = 0": [0, 0, 0, 120, 121, 166, 167, 173, 211, 241, 247, 274, 281, 297, 333, 351, 369, 382, 500, 501, 538, 543, 578, 598], "ζ = 1/8*": [31, 31, 47, 119, 120, 160, 161, 171, 203, 250, 250, 275, 281, 291, 337, 353, 370, 382, 502, 503, 537, 542, 578, 597], "ζ = 1/4*": [60, 60, 89, 115, 117, 147, 151, 162, 192, 254, 262, 270, 280, 284, 346, 357, 373, 380, 506, 507, 537, 542, 579, 595], "ζ = 3/8*": [82, 82, 106, 108, 125, 136, 140, 151, 192, 238, 268, 271, 281, 284, 354, 359, 375, 378, 510, 511, 539, 542, 582, 591], "ζ = 1/2": [94, 94, 101, 101, 133, 133, 141, 141, 211, 211, 271, 271, 283, 283, 359, 359, 376, 376, 512, 512, 541, 541, 587, 587]}}, "density_of_states": {"bin_width_cm-1": 40, "percent_of_modes": [0, 2, 13, 13, 5, 6, 13, 5, 8, 9, 0, 0, 8, 8, 8]}, "mean_frequency_cm-1": 301, "mean_frequency_by_element_cm-1": {"Be": 499, "Ge": 203, "As": 188, "P": 313}, "debye_temperature_of_the_mean_frequency_K": 577, "widest_gap_cm-1": 114, "branch_groups": [{"branches": 14, "range_cm-1": [0, 299], "kinetic_energy_percent": {"As": 41, "Ge": 36, "P": 19}}, {"branches": 2, "range_cm-1": [333, 361], "kinetic_energy_percent": {"P": 66, "Ge": 25}}, {"branches": 2, "range_cm-1": [368, 386], "kinetic_energy_percent": {"P": 75, "Ge": 22}}, {"branches": 2, "range_cm-1": [500, 519], "kinetic_energy_percent": {"Be": 91}}, {"branches": 2, "range_cm-1": [530, 548], "kinetic_energy_percent": {"Be": 88}}, {"branches": 2, "range_cm-1": [559, 600], "kinetic_energy_percent": {"Be": 83, "P": 16}}], "zero_point_energy_meV_per_atom": 55.9, "vibrational_free_energy_meV_per_atom": {"50 K": 56, "100 K": 54, "200 K": 43, "298 K": 24, "600 K": -73, "1000 K": -259}, "vibrational_entropy_J_per_K_mol_atoms": {"50 K": 1.5, "100 K": 5.9, "200 K": 15.0, "298 K": 22.5, "600 K": 38.1, "1000 K": 50.4}, "isochoric_heat_capacity_J_per_K_mol_atoms": {"50 K": 3.6, "100 K": 9.5, "200 K": 16.9, "298 K": 20.4, "600 K": 23.6, "1000 K": 24.5}, "isochoric_specific_heat_at_298_K_J_per_g_K": 0.436, "mean_on_site_force_constant_N_per_m": {"Be": 139, "Ge": 217, "As": 192, "P": 205}, "rms_displacement_along_one_axis_at_298_K_Å": {"Be": 0.088, "Ge": 0.075, "As": 0.074, "P": 0.075}, "rms_displacement_along_one_axis_at_0_K_Å": {"Be": 0.066, "Ge": 0.039, "As": 0.039, "P": 0.046}, "rms_displacement_by_axis_at_298_K_Å": {"Be": {"a": 0.088, "b": 0.088, "c": 0.088}, "Ge": {"a": 0.075, "b": 0.075, "c": 0.074}, "As": {"a": 0.074, "b": 0.074, "c": 0.074}, "P": {"a": 0.075, "b": 0.075, "c": 0.074}}}, "ground_state": {"method": "r²SCAN", "program": "dft", "energy_above_hull_meV_per_atom": 3, "magnetic_order": "none"}, "notes_on_the_results": {"notes": ["For the interpolation, each force constant, apart from the dipoles' part, which is summed by Ewald's method, is shared among its pair's periodic images, with weights that fall as the seventh power of their distance, and the shares are then adjusted to meet Born and Huang's conditions of rotational invariance and zero stress. That leaves the modes at the superlattice's own wavevectors as they were calculated.", "The zone's boundary is listed only where a wave doubles the cell. The softest mode there has 49% of its kinetic energy on As and 45% on Ge.", "The dispersion's lines are in the reciprocal axes of the conventional cell, and run from Γ up to the wave that doubles the primitive cell. A point with * is interpolated, which is least sure for the lowest branches, and can make a real mode imaginary, or an imaginary one real. At ζ = 0 the longitudinal modes have their shift for that direction.", "The remaining notes are on the crystal's structure and ground state.", "At its size, the gap in r²SCAN is typically 20 to 40% too narrow, by our tests, and can be under half the real one."]}, "run_times": {"this_property": ["r²SCAN single point (8 atoms, 480 k-points): 36 s on 4 vCPUs (AMD EPYC).", "r²SCAN single point, 110 runs: from 10 s (8 atoms, 480 k-points) to 40 s (16 atoms, 240 k-points) on 16 vCPUs (AMD EPYC), summing to 42 min.", "r²SCAN DFPT permittivity and Born charges with their ground state (8 atoms, 147 k-points, 686-point k-mesh for the density and further k-points of its own for the field's response): 2.1 min on 4 vCPUs (AMD EPYC 9R45).", "phonopy, phonon spectrum and thermal properties from given force constants (8 atoms): 2 s on 4 vCPUs (Intel Xeon).", "phonopy, phonon spectrum and thermal properties from given force constants (8 atoms): 12 s on 1 vCPU (Intel Xeon).", "phonopy, phonon density of states from given force constants (8 atoms): 5 s on 1 vCPU (Intel Xeon).", "phonopy, phonon dispersion from given force constants (8 atoms): 1 s on 1 vCPU (Intel Xeon).", "Together these used 11 vCPU-hours."]}}